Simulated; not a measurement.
{"formula": "La3Fe2Sn4", "space_group": "C2/m", "property": "magnetic moments under pressure", "method": {"name": "r²SCAN, from cells of slightly less and more volume with the shape and atoms relaxed, at 0 K", "program": "dft", "known_error": "In our tests of r²SCAN on three strongly magnetic metals, the net moment's fall with pressure was within 12% of the measured one in two of them, but three times too small in YFe₂, and in 29 crystals whose d ln m/d ln V was 1 or more, another meta-GGA found no magnetic order in half, and typically differed by a factor of two in the rest."}, "notes": ["The values leave out spin–orbit coupling.", "The remaining notes are on the crystal's structure and ground state.", "r²SCAN puts the magnetic metals Cr, Fe and Co too low in energy beside many of their compounds, so one that has been made can seem unstable, most of all where that element is among its competing phases.", "r²SCAN can give a metal moments that are too large, or that the real one lacks, and can choose the wrong order."], "caution": "The crystal's structure or ground state is in some doubt; see the notes after the results.", "structure": {"cell": {"a": 11.977, "b": 4.619, "c": 8.997, "beta": 106.58}, "sites": [["La", "2a", 0, 0, 0], ["La", "4i", 0.374, 0, 0.3117], ["Fe", "4i", 0.3027, 0, 0.6296], ["Sn", "4i", 0.0963, 0, 0.3934], ["Sn", "4i", 0.292, 0, 0.92]], "relaxed_in": "r²SCAN", "starting_structure": "a guess, made by putting other elements into a structure that a learned potential had relaxed, and scaling its cell"}, "values": {"log_moment_slope_with_log_volume": 0.39, "hydrostatic_bulk_modulus_GPa": 62.6}, "ground_state": {"method": "r²SCAN", "program": "dft", "energy_above_hull_meV_per_atom": 128, "magnetic_order": "antiferromagnetic"}, "notes_on_the_results": {"notes": ["With 2% less and more volume (steps of 0.02 in ln V), and the shape and atoms relaxed, in the same magnetic order, the pressure changes by +1.31 and −1.20 GPa, which is a bulk modulus of 62.6 GPa. Each 1% of volume changes a by 0.51%, b by 0.17% and c by 0.38%, and the angles too.", "The integral of the spin density's size, which is 0.77 μB per atom, changes by −0.80% when squeezed and by +0.74% when stretched, so d ln m/d ln V is 0.39.", "The remaining notes are on the crystal's structure and ground state.", "Started from a learned potential's guess instead, DFT relaxes the crystal into another form, with space group P-1 and 26.49 Å³ per atom, which is 11 meV per atom lower, and which the energy above the hull doesn't count.", "In its magnetic order, a distortion strains the crystal by up to 0.3%, which is averaged out in the structure that is given."]}, "run_times": {"this_property": ["r²SCAN relaxation in a fixed cell, 11 runs (18 atoms, 240 k-points, spin-polarised): from 2.0 min (3 steps) to 9.1 min (5 steps) on 16 vCPUs, summing to 57 min."]}}